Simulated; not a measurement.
{"material": "amorphous SiO₂/largely crystalline HfO₂ with an oxide layer of 50% Ba and 50% Rb", "family": "dipole layers between amorphous silica and largely crystalline hafnia", "design": {"dopant": "Ba", "codopant": "Rb", "share": 50}, "added_cations_1e14_per_cm2": {"Ba": 3.63, "Rb": 3.63}, "method": "Learned potentials made this structure. NEP89 quenched the two films, and PET-MAD relaxed them, and then, with every mass set to 25 u, melted the middle of the stack at 5000 K, held it at 3200 K for 4.5 ps, cooled it to 1400 K in 9 ps and then to 100 K, and relaxed it. r²SCAN at 500 eV (PAW, Γ point, dipole correction) then relaxed it for up to 12 steps, towards 0.12 eV/Å. Atoms tagged 0 stayed where the potentials put them, and those tagged 2 moved as one body. The undoped stacks' and crystalline oxides' values were calculated beforehand in the DFT code, with the same PAW files. A threshold shift is the vacuum step of a blank, which is the same stack with a layer of HfO₂, less this stack's.", "check_against_measurements": "This method missed its check: for six elements, differences between mean shifts were 0.32 V off, where 0.25 was allowed and predicting no change gives 0.44. That supports a large change's direction, and not its size. The other quantities are unchecked. No measured shift was compared for Ba. No measured shift was compared for Rb.", "limits": "There is no silicon channel, gate metal or fixed charge, and the layer was put at the interface by hand. The potentials have no explicit long-range electrostatics. PET-MAD's energies favour large dipoles more than r²SCAN's do, so it probably exaggerates differences between layers. The slab's free faces can set its gap. The melt's height is fixed by an assumed volume for each oxide, which the added thickness mostly repeats.", "note": "This is one small glass. Its step scatters from glass to glass by 0.6 to 1.2 V, depending on the layer, so only the mean of many is a prediction. A state's shares are as the DFT code divides it among the atoms, and another division would give other shares.", "zero_of_the_shifts": "The blank only adds HfO₂ to HfO₂, which should shift nothing, yet its vacuum step lies 0.26 ± 0.05 V from that of the stack with no layer, for an unknown cause. So the zero of these shifts is unsure by about that much, and those from the blank were mostly more negative than the measured ones.", "threshold_shift_of_all_cells_V": {"mean": -1.64, "standard_error": 0.106, "cells": 126, "mean_from_the_stack_with_no_layer": -1.378}, "r2SCAN": {"vacuum_step_hafnia_less_silica_eV": 0.053, "slab_gap_eV": 3.855, "highest_filled_state_shares": {"Si": 0.0, "O": 0.93, "Hf": 0.05, "Ba": 0.02, "Rb": 0.0}, "lowest_empty_state_shares": {"Si": 0.19, "O": 0.7, "Hf": 0.01, "Ba": 0.05, "Rb": 0.06}, "threshold_shift_V": -1.747, "largest_force_left_eV_per_angstrom": 0.097, "dopants": {"Ba": {"effective_coordination_number": 5.09, "oxygen_bond_angstrom": 2.635, "share_of_its_oxygens_on_Si": 0.63, "share_of_its_oxygens_on_Hf": 0.47}, "Rb": {"effective_coordination_number": 7.24, "oxygen_bond_angstrom": 3.02, "share_of_its_oxygens_on_Si": 0.81, "share_of_its_oxygens_on_Hf": 0.26}}, "Si_O_Si_bridges": 43, "oxygens_on_one_Si": 10, "O_O_bonds": 0}, "structure_from_the_learned_potentials": {"cell_angstrom": [10.5, 10.5, 30.0], "elements": "Si O O O O O Si O O O O O Si Si O Si O O O Si O O O Si O Si Si Si O O Si Si O Si Si Si O O O Si Si O Si O O Si O O O O O Si O Si O O O O Si O Si O Si O O O O O O O O O O O O O O O Hf Hf O O O O O Hf Hf Hf Hf O O O O O O O Hf O Hf Hf O Hf O Hf Hf O O O O O Hf O O O O O O Hf O O O Hf O O Hf Hf O Hf O O Hf O Hf Hf O Hf O O O O O O Hf Hf O Ba Rb Rb Ba Ba Rb O O Rb O O Ba O", "tags": "11011111001111111000010010000111011000100000100000101010101000101110011111122212122121211121221121222221222111211212211212111112221221221112221111111111111111", "positions_angstrom": [[0.91, 1.414, 13.552], [1.63, 2.382, 14.67], [5.498, 1.942, 8.006], [8.352, 6.96, 14.808], [10.316, 2.484, 12.957], [3.584, 8.048, 10.249], [2.611, 6.983, 9.699], [0.225, 0.123, 14.136], [8.62, 5.064, 6.906], [3.021, 6.167, 8.212], [4.398, 1.938, 12.398], [9.137, 4.003, 11.25], [5.862, 4.822, 12.584], [9.306, 2.413, 11.69], [4.323, 4.982, 12.188], [7.483, 7.23, 16.241], [6.66, 4.779, 11.185], [2.45, 4.68, 6.003], [6.457, 4.384, 8.235], [3.416, 8.642, 6.467], [3.221, 0.674, 7.646], [8.362, 5.779, 9.443], [1.993, 8.897, 7.263], [6.089, 3.212, 7.183], [6.714, 7.366, 19.358], [8.752, 9.887, 7.528], [2.376, 6.126, 6.697], [6.188, 8.374, 8.018], [5.011, 3.895, 6.18], [5.575, 1.013, 14.523], [2.754, 4.81, 11.969], [5.071, 2.332, 13.84], [9.232, 0.253, 6.228], [8.18, 5.276, 10.992], [2.466, 3.786, 14.795], [0.744, 7.982, 7.789], [3.233, 3.182, 7.998], [9.786, 8.64, 7.7], [1.064, 7.535, 9.318], [7.53, 5.58, 8.022], [8.826, 3.444, 6.807], [0.48, 1.343, 7.846], [0.002, 1.269, 6.286], [3.533, 9.895, 5.436], [2.208, 5.888, 10.898], [3.462, 3.5, 6.399], [7.404, 2.807, 6.336], [4.726, 8.61, 7.4], [8.807, 0.345, 8.847], [3.287, 2.171, 5.492], [6.284, 6.139, 13.409], [3.953, 1.818, 8.547], [3.66, 1.396, 10.072], [2.821, 0.724, 6.04], [2.466, 3.399, 11.195], [9.991, 2.781, 5.879], [8.111, 1.441, 11.972], [9.069, 2.975, 8.349], [7.598, 7.131, 13.354], [6.768, 6.92, 7.6], [9.789, 1.638, 8.906], [0.836, 6.633, 6.859], [3.066, 1.935, 11.508], [7.237, 9.408, 7.354], [6.184, 3.497, 13.473], [10.272, 1.884, 10.402], [1.233, 3.635, 18.848], [3.229, 7.18, 5.786], [1.272, 0.677, 5.525], [8.502, 6.454, 12.091], [7.292, 8.654, 13.042], [6.355, 8.606, 9.577], [9.021, 3.724, 18.855], [8.989, 5.379, 20.906], [9.001, 1.96, 20.874], [10.097, 5.404, 24.514], [2.04, 5.41, 24.553], [7.608, 3.662, 22.745], [2.404, 1.99, 19.334], [0.892, 0.155, 24.134], [8.997, 0.246, 18.891], [10.134, 3.654, 22.557], [2.041, 8.904, 24.554], [4.116, 6.456, 18.68], [4.842, 5.416, 24.495], [10.324, 0.245, 20.431], [3.472, 8.909, 23.019], [10.314, 3.66, 20.443], [2.446, 5.33, 19.23], [3.981, 8.844, 20.634], [4.843, 1.916, 24.497], [0.983, 9.012, 20.604], [10.134, 7.156, 22.557], [4.883, 7.161, 22.537], [1.034, 1.955, 20.791], [7.476, 1.658, 16.981], [8.725, 5.412, 23.041], [4.027, 3.255, 14.709], [8.724, 1.912, 23.041], [0.892, 7.157, 24.136], [7.61, 7.164, 22.746], [6.133, 0.164, 24.129], [4.842, 8.913, 24.493], [2.451, 9.129, 18.998], [0.894, 3.656, 24.136], [2.354, 0.156, 22.736], [4.882, 3.659, 22.541], [2.858, 8.949, 17.167], [9.262, 7.12, 18.947], [3.669, 5.354, 20.905], [6.134, 3.663, 24.128], [6.495, 3.879, 18.73], [6.365, 9.964, 19.153], [7.282, 5.414, 24.558], [3.745, 1.95, 20.918], [2.356, 3.659, 22.739], [10.097, 8.912, 24.513], [8.065, 8.893, 18.96], [8.084, 8.621, 16.899], [2.044, 1.905, 24.553], [3.788, 0.418, 18.873], [6.134, 7.164, 24.126], [6.254, 5.343, 20.726], [1.563, 7.167, 18.97], [5.029, 6.959, 20.353], [7.764, 5.504, 19.231], [1.256, 0.33, 18.842], [3.474, 1.909, 23.022], [7.285, 1.915, 24.563], [7.606, 0.165, 22.747], [5.18, 3.646, 20.344], [7.282, 8.915, 24.559], [3.472, 5.411, 23.021], [5.06, 0.257, 20.39], [2.354, 7.159, 22.734], [8.724, 8.915, 23.04], [8.942, 8.95, 20.873], [1.014, 5.379, 20.698], [3.758, 3.608, 18.883], [4.881, 0.162, 22.54], [10.102, 1.906, 24.51], [10.132, 0.152, 22.554], [0.037, 7.199, 20.46], [7.77, 2.065, 18.806], [1.971, 1.046, 12.292], [5.126, 9.832, 16.615], [9.303, 9.14, 11.089], [0.708, 4.474, 9.134], [5.251, 9.461, 11.489], [8.138, 0.504, 14.616], [9.965, 4.267, 16.305], [7.7, 5.879, 17.14], [2.097, 4.712, 13.444], [0.58, 8.336, 15.872], [5.926, 7.439, 15.96], [6.261, 1.893, 20.289], [5.073, 5.011, 16.649], [2.318, 4.636, 16.111]]}, "structure_after_r2SCAN": {"cell_angstrom": [10.5, 10.5, 30.0], "elements": "Si O O O O O Si O O O O O Si Si O Si O O O Si O O O Si O Si Si Si O O Si Si O Si Si Si O O O Si Si O Si O O Si O O O O O Si O Si O O O O Si O Si O Si O O O O O O O O O O O O O O O Hf Hf O O O O O Hf Hf Hf Hf O O O O O O O Hf O Hf Hf O Hf O Hf Hf O O O O O Hf O O O O O O Hf O O O Hf O O Hf Hf O Hf O O Hf O Hf Hf O Hf O O O O O O Hf Hf O Ba Rb Rb Ba Ba Rb O O Rb O O Ba O", "tags": "11011111001111111000010010000111011000100000100000101010101000101110011111122212122121211121221121222221222111211212211212111112221221221112221111111111111111", "positions_angstrom": [[1.163, 1.585, 13.584], [1.726, 2.577, 14.782], [5.498, 1.942, 8.006], [8.621, 7.082, 14.48], [10.647, 2.65, 12.855], [3.568, 8.142, 10.21], [2.63, 7.036, 9.681], [0.465, 0.249, 14.02], [8.62, 5.064, 6.906], [3.021, 6.167, 8.212], [4.762, 2.263, 12.214], [9.358, 4.116, 11.192], [5.998, 5.076, 12.471], [9.518, 2.549, 11.694], [4.448, 5.201, 12.095], [7.743, 7.401, 15.891], [6.841, 4.825, 11.126], [2.45, 4.68, 6.003], [6.457, 4.384, 8.235], [3.416, 8.642, 6.467], [3.221, 0.674, 7.646], [8.463, 5.793, 9.348], [1.993, 8.897, 7.263], [6.089, 3.212, 7.183], [6.973, 7.544, 18.962], [8.752, 9.887, 7.528], [2.376, 6.126, 6.697], [6.188, 8.374, 8.018], [5.011, 3.895, 6.18], [5.833, 1.23, 14.355], [2.882, 4.927, 11.937], [5.314, 2.567, 13.736], [9.232, 0.253, 6.228], [8.352, 5.344, 10.9], [2.632, 3.95, 14.804], [0.744, 7.982, 7.789], [3.233, 3.182, 7.998], [9.786, 8.64, 7.7], [1.073, 7.556, 9.315], [7.53, 5.58, 8.022], [8.826, 3.444, 6.807], [0.48, 1.343, 7.846], [0.002, 1.269, 6.286], [3.533, 9.895, 5.436], [2.237, 5.97, 10.894], [3.462, 3.5, 6.399], [7.404, 2.807, 6.336], [4.726, 8.61, 7.4], [8.807, 0.345, 8.847], [3.287, 2.171, 5.492], [6.422, 6.512, 13.061], [3.953, 1.818, 8.547], [3.718, 1.405, 10.077], [2.821, 0.724, 6.04], [2.658, 3.515, 11.145], [9.991, 2.781, 5.879], [8.297, 1.665, 12.086], [9.069, 2.975, 8.349], [7.841, 7.35, 13.07], [6.768, 6.92, 7.6], [9.789, 1.638, 8.906], [0.836, 6.633, 6.859], [3.336, 2.098, 11.51], [7.237, 9.408, 7.354], [6.316, 3.882, 13.542], [10.357, 1.892, 10.372], [1.492, 3.722, 18.394], [3.229, 7.18, 5.786], [1.272, 0.677, 5.525], [8.728, 6.592, 11.873], [7.632, 8.888, 12.775], [6.328, 8.587, 9.573], [9.296, 3.915, 18.459], [9.302, 5.557, 20.478], [9.28, 2.11, 20.415], [10.383, 5.551, 24.066], [2.326, 5.557, 24.105], [7.894, 3.809, 22.297], [2.672, 2.119, 18.884], [1.178, 0.302, 23.685], [9.265, 0.394, 18.462], [10.42, 3.801, 22.108], [2.327, 9.05, 24.105], [4.408, 6.59, 18.209], [5.127, 5.563, 24.046], [10.61, 0.385, 19.988], [3.758, 9.056, 22.57], [10.625, 3.809, 20.004], [2.706, 5.448, 18.652], [4.25, 8.987, 20.182], [5.129, 2.062, 24.048], [1.262, 9.146, 20.164], [10.42, 7.303, 22.109], [5.168, 7.308, 22.088], [1.317, 2.086, 20.357], [7.904, 1.995, 16.584], [9.011, 5.559, 22.593], [4.139, 3.324, 14.603], [9.01, 2.059, 22.592], [1.178, 7.304, 23.687], [7.896, 7.311, 22.297], [6.419, 0.311, 23.68], [5.127, 9.06, 24.044], [2.709, 9.273, 18.576], [1.179, 3.802, 23.687], [2.64, 0.303, 22.287], [5.168, 3.806, 22.092], [3.099, 9.059, 16.738], [9.535, 7.29, 18.516], [3.934, 5.484, 20.417], [6.42, 3.81, 23.68], [6.778, 4.046, 18.342], [6.636, 10.142, 18.72], [7.567, 5.561, 24.11], [4.015, 2.095, 20.466], [2.642, 3.806, 22.29], [10.383, 9.059, 24.064], [8.33, 9.056, 18.575], [8.351, 8.797, 16.501], [2.329, 2.052, 24.104], [4.057, 0.546, 18.424], [6.42, 7.31, 23.677], [6.524, 5.508, 20.313], [1.829, 7.313, 18.497], [5.27, 7.095, 19.916], [8.035, 5.676, 18.862], [1.521, 0.462, 18.401], [3.759, 2.055, 22.573], [7.57, 2.062, 24.115], [7.892, 0.312, 22.298], [5.428, 3.807, 19.916], [7.567, 9.062, 24.11], [3.758, 5.558, 22.572], [5.322, 0.415, 19.956], [2.639, 7.306, 22.285], [9.01, 9.061, 22.591], [9.219, 9.108, 20.44], [1.319, 5.509, 20.181], [4.045, 3.72, 18.412], [5.167, 0.309, 22.091], [10.387, 2.053, 24.061], [10.418, 0.299, 22.106], [0.331, 7.319, 20.013], [8.071, 2.252, 18.463], [2.362, 1.238, 12.455], [5.325, 9.948, 16.281], [9.959, 9.404, 11.284], [0.79, 4.462, 9.117], [5.359, 9.437, 11.521], [8.396, 0.513, 14.57], [9.841, 4.161, 15.775], [7.948, 6.049, 16.769], [2.246, 4.821, 13.417], [0.863, 8.123, 15.642], [6.204, 7.616, 15.544], [6.515, 2.048, 19.866], [5.429, 5.154, 16.305], [2.569, 4.896, 16.066]]}, "run_times": ["melt and quench of 2 cells with the learned potential PET-MAD, 64 runs (158 atoms): 2,030 to 7,822 s each on 4 vCPUs (AMD EPYC, Intel Xeon).", "r²SCAN relaxation, 126 runs (158 atoms): 132 to 1,208 s each on 16 vCPUs (AMD EPYC, Intel Xeon).", "HSE06 single point, 4 runs (158 atoms): 403 to 913 s each on 16 vCPUs (AMD EPYC, Intel Xeon)."]}